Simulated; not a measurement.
{"formula": "Mn2FeNi9", "space_group": "P4/mmm", "property": "magnetic ground state among collinear orders", "method": {"name": "r²SCAN", "program": "dft", "known_error": "On metals of V to Ni other than oxides and halides in our tests, it told rightly whether a magnet has a net moment or is an antiferromagnet in 82 of 96, made strong magnets' net moments 14% too large on average, and gave moments to 13 of 22 that have no magnetic order. Its competing phases and elements may have used any of our builds. Put on one zero, their energies agreed within 0.13 meV per atom in nine of ten, but about one magnetic run in fifty ended in another state."}, "notes": ["The moments are spins alone, and a site's is that within a sphere whose radius is about 0.4 of its atom's shortest bond.", "A label such as Ni1 counts that element's sites, in the structure's order.", "Moments that are too large can reverse the polarisation's sign, as they do in iron.", "In our tests r²SCAN made most magnetic metals' net moments too large, a few by over half. A weak moment can be several times too large, and even a large one may not be real."], "caution": "Some of these results are doubtful; see the notes after them.", "values": {"magnetic_order": "ferromagnetic", "kind_of_order_is_decided_in_this_method": true, "net_moment_μB_per_formula_unit": 16.44, "magnetisation_T": 1.44, "site_moments_μB": {"Mn": 3.55, "Fe": 3.16, "Ni1": 0.78, "Ni2": 0.74, "Ni3": 0.76, "Ni4": 0.78}, "spin_polarisation_at_fermi_level_percent": -26, "list_of_orders": [{"order": "parallel spins", "energy_meV_per_magnetic_atom": 0}, {"order": "spins opposed in none of the Fe–Mn pairs at 3.53 Å, none of the Fe–Fe pairs at 3.54 Å and 1/5 of the Mn–Mn pairs at 3.54 Å", "energy_meV_per_magnetic_atom": 40}, {"order": "spins opposed in none of the Fe–Mn pairs at 3.53 Å, 1/4 of the Fe–Fe pairs at 3.54 Å and 1/5 of the Mn–Mn pairs at 3.54 Å", "energy_meV_per_magnetic_atom": 65}, {"order": "Fe opposed to Mn (spins opposed in all of the Fe–Mn pairs at 3.53 Å, none of the Fe–Fe pairs at 3.54 Å and none of the Mn–Mn pairs at 3.54 Å)", "energy_meV_per_magnetic_atom": 82}]}, "structure": {"cell": {"a": 3.538, "c": 10.598}, "sites": [["Mn", "2g", 0, 0, 0.3329], ["Fe", "1a", 0, 0, 0], ["Ni", "1c", 0.5, 0.5, 0], ["Ni", "2e", 0, 0.5, 0.5], ["Ni", "2h", 0.5, 0.5, 0.3314], ["Ni", "4i", 0, 0.5, 0.1627]], "relaxed_in": "r²SCAN", "starting_structure": "a calculated one from the Alexandria database"}, "ground_state": {"method": "r²SCAN", "program": "dft", "energy_above_hull_meV_per_atom": 0}, "notes_on_the_results": {"notes": ["By their coarse meshes of k-points, the list's energies can be several meV off.", "The polarisation is averaged over about 0.1 eV, and is negative since it favours the minority spin.", "This is the lowest state found from 14 collinear starts. The list's distances and energies, per Mn or Fe or Ni atom, are from rougher runs with fewer k-points, on the structure relaxed from parallel spins. With the two compared states relaxed and with the full k-points, the best other state lies 37 meV per Mn or Fe or Ni atom higher. The list leaves out further states, from +106 up."]}}